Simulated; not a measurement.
{"formula": "LaCuO3", "space_group": "R-3c", "property": "lattice thermal conductivity", "of": {"temperature_K": 600}, "method": {"name": "the phonons' Boltzmann equation with three-phonon, four-phonon and isotope scattering but none by spins, and wave-like tunnelling between branches, on forces from r²SCAN", "program": "The DFT code, phono3py 4.13 and FourPhonon 1.3, with our own scripts for the force constants"}, "notes": ["The conductivity is a mean over directions, for the perfect lattice as it is at 0 K, whether or not that survives to this temperature.", "The force constants were fitted to the forces in 96 randomly displaced supercells, with Born charges found by perturbation theory with PBEsol+U, on the crystal as relaxed in that.", "The forces are those of its antiferromagnetic order at 0 K. Heat that the spins carry is left out, and so is their scattering of phonons. In our test at 300 K, MnF₂, MnO and MnTe, and NiO and Fe₂O₃ with a U, came out at 0.7 to 1.4 times their measured conductivities, but Cr₂O₃ at 3.4 times.", "The strongest bonds set the cubic forces' share, which says little of a loosely held atom.", "The carriers' medians are weighted by the heat that each mode carries, and that of the free path needn't be the product of the other two. These medians follow whichever modes still carry the heat, so more scattering can raise them.", "Branches are counted from the lowest at each wavevector.", "The phonons' mesh has 1,215 wavevectors, and a listed mode's share of the heat is that of all its equivalent wavevectors together. The modes nearest Γ also stand for the longer waves that the mesh misses, so their shares, and those of the lowest frequencies, depend on the mesh. The four-phonon rates are sampled at random, so the lifetime and share of a mode that is scattered mostly that way can be far off.", "Tunnelling between branches is in the conductivity, and is left out of the shares of the heat and of the medians. Tunnelling isn't calculated again for any figure in grains, with one isotope or without four-phonon scattering.", "The grains' walls are taken to scatter every phonon.", "The heat capacity and the diffusivity too are the vibrations' alone.", "Wavevectors q are in the reciprocal axes of the conventional cell.", "The remaining notes are on the crystal's structure and ground state.", "The measured crystal that matches it was made under high pressure, and may be only metastable at normal pressure.", "r²SCAN can choose the wrong magnetic order, or give one to a crystal that really has none."], "caution": "Some of these results are doubtful; see the notes after them.", "structure": {"cell": {"a": 5.495, "c": 13.177}, "sites": [["La", "6a", 0, 0, 0.25], ["Cu", "6b", 0, 0, 0], ["O", "18e", 0.4471, 0, 0.25]], "relaxed_in": "r²SCAN", "starting_structure": "a measured one from the Crystallography Open Database"}, "values": {"conductivity_W_per_m_K": 1.9, "conductivity_by_axis_W_per_m_K": {"a": 1.8, "b": 1.8, "c": 2.1}, "isotopically_pure_conductivity_W_per_m_K": 1.9, "conductivity_in_100_nm_grains_W_per_m_K": 1.8, "lattice_thermal_diffusivity_mm2_per_s": 0.56, "isochoric_heat_capacity_MJ_per_m3_K": 3.42, "heat_carriers": {"median_free_path_nm": 0.98, "median_speed_km_per_s": 2.7, "median_lifetime_ps": 0.49, "percent_of_heat_capacity_that_carries_half_the_heat": 8.3}, "frequency_below_which_heat_is_carried_cm-1": {"50%": 163, "90%": 506}, "percent_of_heat_by_frequency_cm-1": {"0 to 100": 42, "100 to 200": 14, "200 to 300": 16, "300 to 400": 7, "400 to 500": 10, "500 to 600": 11}, "percent_of_heat_by_branch": {"1": 15, "2": 17, "3": 12, "4": 2, "5": 2, "6": 1, "7 to 30": 51}, "modes_that_carry_the_most_heat": [{"branch": 3, "at": "q = (1/9, 0, 1/5)", "equivalent_wavevectors": 6, "frequency_cm-1": 57, "speed_km_per_s": 5.7, "lifetime_ps": 3.2, "percent_of_heat": 2.3}, {"branch": 1, "at": "q = (1/9, 0, 0)", "equivalent_wavevectors": 6, "frequency_cm-1": 22, "speed_km_per_s": 3.1, "lifetime_ps": 7.5, "percent_of_heat": 2.0}, {"branch": 1, "at": "q = (0, 1/9, 1/5)", "equivalent_wavevectors": 6, "frequency_cm-1": 30, "speed_km_per_s": 3.2, "lifetime_ps": 7.5, "percent_of_heat": 1.7}, {"branch": 3, "at": "q = (0, 0, 1/5)", "equivalent_wavevectors": 2, "frequency_cm-1": 32, "speed_km_per_s": 6.2, "lifetime_ps": 7.7, "percent_of_heat": 1.6}, {"branch": 2, "at": "q = (0, 1/9, 1/5)", "equivalent_wavevectors": 6, "frequency_cm-1": 31, "speed_km_per_s": 3.2, "lifetime_ps": 5.1, "percent_of_heat": 1.1}, {"branch": 2, "at": "q = (1/9, 0, 0)", "equivalent_wavevectors": 6, "frequency_cm-1": 26, "speed_km_per_s": 3.4, "lifetime_ps": 3.4, "percent_of_heat": 1.1}, {"branch": 3, "at": "q = (1/9, 0, 0)", "equivalent_wavevectors": 6, "frequency_cm-1": 44, "speed_km_per_s": 5.1, "lifetime_ps": 1.3, "percent_of_heat": 0.9}, {"branch": 2, "at": "q = (1/9, 0, 1/5)", "equivalent_wavevectors": 6, "frequency_cm-1": 29, "speed_km_per_s": 3.1, "lifetime_ps": 4.1, "percent_of_heat": 0.9}], "heat_capacity_weighted_anharmonic_linewidth_percent_of_frequency": 7.5, "cubic_forces_at_classical_thermal_displacements_percent_of_harmonic": 23, "four_phonon_percent_of_heat_carrying_phonons_scattering": 22, "tunnelling_percent_of_conductivity": 28}, "ground_state": {"method": "r²SCAN", "program": "dft", "energy_above_hull_meV_per_atom": 0, "magnetic_order": "antiferromagnetic"}, "notes_on_the_results": {"notes": ["The conductivity would be 24% higher without four-phonon scattering, and 2% lower in the relaxation-time approximation.", "Our own correction for the longest sound waves, which phono3py's mesh samples poorly, gives 4% of the conductivity.", "At 600 K its phonons are strongly damped. Heat then also shifts their frequencies, which is left out, and can change the value by a third or more.", "A separate calculation of its harmonic spectrum, by frozen waves, found no imaginary mode at its own wavevectors.", "The remaining notes are on the crystal's structure and ground state.", "Without a U, the gap in r²SCAN of a compound with moments on an open d shell can be several times too narrow."], "on_the_method": {"known_error": "In our test of r²SCAN near 300 K on 7 crystals with such strongly damped phonons, it was typically a factor of 1.4 from the measured value, and mostly too low. None of those was a metal or a magnet, or held hydrogen."}}, "run_times": {"this_property": ["Drawing of randomly displaced supercells: 2 s on 4 vCPUs (AMD EPYC).", "r²SCAN single point, 100 runs (spin-polarised): from 14 s (30 atoms, 18 k-points) to 2.4 min (50 atoms, 12 k-points) on 16 vCPUs, summing to 91 min.", "PBEsol+U single point, 14 runs (10 atoms, spin-polarised): from 4 s (98 k-points) to 55 s (400 k-points) on 4 vCPUs, summing to 5.0 min.", "PBEsol+U search for the lowest filling of the orbitals, 2 runs (10 atoms, 3×3×3 k-mesh, spin-polarised, light settings): 3 to 13 s each on 4 vCPUs.", "PBEsol+U relaxation (10 atoms, 162 k-points, spin-polarised, 6 steps): 35 s on 16 vCPUs (AMD EPYC).", "PBEsol+U single point with band energies (10 atoms, 7×7×7 k-mesh, bands at 175 k-points, spin-polarised): 26 s on 16 vCPUs (AMD EPYC).", "PBEsol+U single point with band energies, 2 runs (10 atoms, 7×7×7 k-mesh, spin-polarised): 50 s (bands at 15 k-points) and 59 s (bands at 52 k-points) on 4 vCPUs (Intel Xeon).", "PBEsol+U DFPT permittivity and Born charges with their ground state (10 atoms, 7×7×7 k-mesh, 8×8×8 k-mesh for the field's response in a reduced basis, spin-polarised): 2.2 min on 16 vCPUs (AMD EPYC).", "phono3py and FourPhonon, phonon Boltzmann transport with three-phonon scattering and randomly sampled four-phonon processes, after a fit of force constants to given forces (10 atoms, 1,215 three-phonon q-points): 2.3 min on 16 vCPUs (Intel Xeon).", "Together these used 26 vCPU-hours."]}}